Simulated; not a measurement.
{"formula": "Ce3Ni2Sn7", "space_group": "Cmmm", "property": "a calculation that gave no result", "of": {"calculation": "magnetocrystalline anisotropy", "settings": {"functional": "r2SCAN", "self-consistent": false}}, "method": {"name": "magnetocrystalline anisotropy, for the crystal as relaxed in r²SCAN", "program": "dft"}, "notes": ["The remaining notes are on the crystal's structure and ground state.", "r²SCAN leaves the 4f electron of trivalent Ce at the Fermi level, which can make an insulator a metal. A partly filled 4f shell has several states in r²SCAN, and a calculation can end in one that is up to 0.1 eV per atom above the lowest.", "r²SCAN can give a metal moments that are too large, or that the real one lacks, and can choose the wrong order."], "caution": "The crystal's structure or ground state is in some doubt; see the notes after the results.", "structure": {"cell": {"a": 4.601, "b": 27.496, "c": 4.581}, "sites": [["Ce", "2a", 0, 0, 0], ["Ce", "4j", 0, 0.3153, 0.5], ["Ni", "4i", 0, 0.1279, 0], ["Sn", "2c", 0.5, 0, 0.5], ["Sn", "4i", 0, 0.2184, 0], ["Sn", "4i", 0, 0.4105, 0], ["Sn", "4j", 0, 0.089, 0.5]], "relaxed_in": "r²SCAN", "starting_structure": "a measured one from the Crystallography Open Database"}, "ground_state": {"method": "r²SCAN", "program": "dft", "energy_above_hull_meV_per_atom": 0, "magnetic_order": "ferrimagnetic", "kind_of_order_is_decided_in_this_method": false}, "notes_on_the_results": {"notes": ["The anisotropy is not settled, since the spins' response to spin–orbit coupling could not be solved.", "The remaining notes are on the crystal's structure and ground state.", "The magnetic order is undecided, since the lowest states are too close to rank with confidence.", "A further run with spin–orbit coupling ended with markedly other moments than the ground state's, which may or may not be the coupling's doing."]}, "run_times": {"this_calculation": ["r²SCAN single point with force-theorem magnetic anisotropy, stopped by an error (12 atoms, 160 k-points, spin-polarised): 4.0 min on 16 vCPUs (AMD EPYC)."]}}